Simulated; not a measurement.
{"formula": "K2BaThS4", "space_group": "P2/m", "property": "band gap", "method": {"name": "HSE06, without phonons or spin–orbit coupling, but for the values that name the coupling", "program": "dft", "known_error": "In our tests on 150 semiconductors to which it gave 1 to 4 eV, HSE06 missed the measured gap by 0.3 eV on average, and was up to about 1 eV too narrow in ionic ones."}, "notes": ["The change that spin–orbit coupling makes to the gap is from HSE06 made self-consistent with it.", "Coordinates of k are in the reciprocal axes of the conventional cell."], "values": {"band_gap_eV": 3.18, "gap_type": "indirect, but nearly direct", "valence_top_at": "zone-boundary point k = (0.5, 0, −0.5)", "conduction_bottom_at": "Γ", "least_direct_gap_eV": 3.2, "least_direct_gap_at": "Γ", "band_gap_with_spin_orbit_eV": 3.17, "gap_type_with_spin_orbit": "direct, or nearly so", "least_direct_gap_with_spin_orbit_eV": 3.17}, "structure": {"cell": {"a": 7.662, "b": 4.322, "c": 7.661, "beta": 109.04}, "sites": [["K", "1a", 0, 0, 0], ["K", "1e", 0.5, 0.5, 0], ["Ba", "1f", 0, 0.5, 0.5], ["Th", "1g", 0.5, 0, 0.5], ["S", "2m", 0.2742, 0, 0.7159], ["S", "2n", 0.2869, 0.5, 0.289]], "relaxed_in": "r²SCAN+rVV10", "starting_structure": "a calculated one from the Alexandria database"}, "ground_state": {"method": "r²SCAN+rVV10", "program": "dft", "energy_above_hull_meV_per_atom": 31, "band_gap_eV": 2.65, "band_gap_with_spin_orbit_eV": 2.64, "magnetic_order": "none"}, "run_times": {"this_property": ["HSE06 single point with band energies (8 atoms, 48 k-points, bands at 4 k-points): 16 s on 16 vCPUs (Intel Xeon).", "HSE06 single point (8 atoms, 16 k-points): 7 s on 16 vCPUs (Intel Xeon).", "HSE06+SOC single point (8 atoms, 16 k-points): 63 s on 16 vCPUs (Intel Xeon).", "Together these used 23 vCPU-minutes."]}}